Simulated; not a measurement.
{"formula": "Ni4Pt3Zn", "space_group": "C2", "property": "plasma frequency and Fermi velocity", "method": {"name": "r²SCAN", "program": "The DFT code and BoltzTraP2 26.3.1", "known_error": "In our tests on 28 metals, its plasma frequencies missed the measured ones by 13% in the median and were mostly too high, most of all in the magnets Fe and FeSn, at 1.7 and 2.6 times the measured."}, "notes": ["BoltzTraP2 interpolated the bands from 4324 irreducible k-points. The sums over the Fermi surface are at 300 K, without spin–orbit coupling. The plasma frequency is Drude's, unscreened. All electrons are taken to have one mean free path λ, which isn't calculated. Correlations that make electrons heavier are left out.", "These are the figures of the magnetic order that is given, and can change much with that order.", "The remaining notes are on the crystal's structure and ground state.", "r²SCAN can give a metal moments that are too large, or that the real one lacks, and can choose the wrong order."], "structure": {"cell": {"a": 8.94, "b": 4.554, "c": 5.244, "beta": 105.71}, "sites": [["Ni", "4c", 0.0043, 0, 0.24], ["Ni", "4c", 0.2468, 0.8385, 0.1201], ["Pt", "2a", 0, 0.5065, 0], ["Pt", "4c", 0.2381, 0.8406, 0.6285], ["Zn", "2b", 0, 0.4837, 0.5]], "relaxed_in": "r²SCAN", "starting_structure": "a calculated one from the Alexandria database"}, "values": {"plasma_frequency_eV": 4.29, "rms_fermi_velocity_1e5_m_per_s": 2.98, "resistivity_times_mean_free_path_1e-16_ohm_m2": 11.6, "lowest_plasma_frequency_eV": 3.86, "highest_plasma_frequency_eV": 4.51, "resistivity_times_mean_free_path_along_best_axis_1e-16_ohm_m2": 10.0, "resistivity_times_mean_free_path_along_worst_axis_1e-16_ohm_m2": 15.2, "spin_polarisation_of_current_percent": 62}, "ground_state": {"method": "r²SCAN", "program": "dft", "energy_above_hull_meV_per_atom": 90, "magnetic_order": "ferromagnetic"}, "notes_on_the_results": {"notes": ["The plasma frequency is 4.51 eV at 23° from [10−1], 4.47 along b and 3.86 at 7° from [101], with a root mean square of 4.29.", "The resistivity times λ is 10.0 × 10⁻¹⁶ Ω m² along b, 10.7 at 23° from [10−1] and 15.2 at 7° from [101], with a harmonic mean of 11.6.", "The mean plasma frequency is 3.87 eV for the majority spin and 1.86 eV for the minority spin, which add in squares. In these sums the two spins have 0.16 and 0.86 states per eV and atom, with root-mean-square velocities of 6.71 and 1.41 × 10⁵ m/s. With one relaxation time, the current's spin polarisation is 62%, in favour of the majority spin."]}, "run_times": {"this_property": ["r²SCAN single point with band energies, 17 runs (8 atoms, 968 k-points, spin-polarised): from 63 s (bands at 290 k-points) to 2.2 min (bands at 541 k-points) on 16 vCPUs (Intel Xeon), summing to 29 min.", "BoltzTraP2, band interpolation and Boltzmann transport, 3 runs (8 atoms): from 14 s (15 bands, 216 irreducible k-points) to 20 s (14 bands, 1,507 irreducible k-points) on 4 vCPUs (AMD EPYC), summing to 48 s.", "BoltzTraP2, band interpolation and Boltzmann transport (8 atoms, 14 bands, 4,324 irreducible k-points): 94 s on 32 vCPUs (Intel Xeon).", "Together these used 8.7 vCPU-hours."]}}